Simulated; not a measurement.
{"formula": "Ba2GeSi", "space_group": "Amm2", "property": "plasma frequency and Fermi velocity", "method": {"name": "r²SCAN", "program": "The DFT code and BoltzTraP2 26.3.1", "known_error": "In our tests on 28 metals, its plasma frequencies missed the measured ones by 13% in the median and were mostly too high, most of all in the magnets Fe and FeSn, at 1.7 and 2.6 times the measured."}, "notes": ["BoltzTraP2 interpolated the bands from 2498 irreducible k-points. The sums over the Fermi surface are at 300 K, without spin–orbit coupling. The plasma frequency is Drude's, unscreened. All electrons are taken to have one mean free path λ, which isn't calculated. Correlations that make electrons heavier are left out."], "values": {"plasma_frequency_eV": 1.75, "rms_fermi_velocity_1e5_m_per_s": 3.34, "resistivity_times_mean_free_path_1e-16_ohm_m2": 57.1, "lowest_plasma_frequency_eV": 1.2, "highest_plasma_frequency_eV": 2.19, "resistivity_times_mean_free_path_along_best_axis_1e-16_ohm_m2": 36.6, "resistivity_times_mean_free_path_along_worst_axis_1e-16_ohm_m2": 113}, "structure": {"cell": {"a": 7.196, "b": 5.107, "c": 14.099}, "sites": [["Ba", "2a", 0, 0, 0], ["Ba", "2a", 0, 0, 0.2755], ["Ba", "2b", 0.5, 0, 0.1036], ["Ba", "2b", 0.5, 0, 0.8263], ["Ge", "4c", 0.3194, 0, 0.4671], ["Si", "4c", 0.1705, 0, 0.6349]], "relaxed_in": "r²SCAN", "starting_structure": "a calculated one from the Alexandria database"}, "ground_state": {"method": "r²SCAN", "program": "dft", "energy_above_hull_meV_per_atom": 17, "magnetic_order": "none"}, "notes_on_the_results": {"notes": ["The plasma frequency is 2.19 eV along b, 1.71 along a and 1.20 along c, with a root mean square of 1.75. On their own k-mesh, these sums have 0.34 states per eV and atom at the Fermi level.", "The resistivity times λ is 36.6 × 10⁻¹⁶ Ω m² along b, 61.0 along a and 113 along c, with a harmonic mean of 57.1.", "The remaining notes are on the crystal's structure and ground state.", "Another structure of this formula, one from OQMD in space group Amm2 too but with its atoms arranged differently, lies 10 meV per atom below the crystal."]}, "run_times": {"this_property": ["r²SCAN single point with band energies (8 atoms, 160 k-points, bands at 70 k-points): 37 s on 4 vCPUs (Intel Xeon).", "r²SCAN single point with band energies, 8 runs (8 atoms, 160 k-points): from 12 s (bands at 168 k-points) to 65 s (bands at 2,498 k-points) on 16 vCPUs, summing to 4.3 min.", "BoltzTraP2, band interpolation and Boltzmann transport, 5 runs (8 atoms, 4 bands): from 2 s (70 irreducible k-points) to 35 s (2,498 irreducible k-points) on 4 vCPUs (AMD EPYC), summing to 49 s.", "Together these used 74 vCPU-minutes."]}}